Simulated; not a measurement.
{"step": "CH2N* → HCN* + H*", "face": "NiSi(010)", "about": "Part of a network of reactions for the thermal atomic layer deposition of NiSi on itself. The slab was cut from the crystal at rev-vdW-DF2's lattice (a = 5.156, b = 3.364, c = 5.600 Å), and is 6.7 Å thick, with its lowest 40% of atoms held and Ni and Si outermost. In rev-vdW-DF2 its surface energy is 16% above that of the lowest face that was tried, (111), at chemical potentials midway between those of the film's equilibria with its two neighbouring solids. In rev-vdW-DF2's tests of this slab with Cl, CO and an adatom, a finer k-mesh than the energies' moved an energy of adsorption by up to 0.01 eV (0.9%), a wider cell (where the site was the same) by 0.05 eV (3.9%), and more held layers by 0.03 eV (2.3%), where the percentages are of those energies' mean size. Large adsorbates in the wide cell also shift the top atoms sideways, by up to 0.5 Å, which those tests don't cover. ", "method": "Plane-wave PAW DFT in our DFT code. rev-vdW-DF2 made the structures and vibrations, from starts that learned potentials proposed, and r²SCAN+rVV10, optB88-vdW and RPBE are single points on those structures. optB88-vdW is close kin to rev-vdW-DF2, so their agreement shows little, and RPBE has no dispersion, so it binds large fragments too weakly. A star marks what is adsorbed. Each fragment is alone in its cell on a clean face, where a film that grows is crowded and rough. Energies are electronic, with no zero-point energy unless they say so. The slab is Ni40Si40, with its lowest 32 atoms held, in a cell of 1.16 nm² by 22.5 Å, with a dipole correction. Its k-mesh is 2×2 shifted for structures and 3×3 shifted for energies, which are extrapolated from a Gaussian smearing of 0.2 eV. Each energy had a search for lower electronic states. rev-vdW-DF2's also tested for a magnet, and the other methods have spin only where it found one. Wavenumbers are with the slab held still, so by the reduced mass the stretch of a bond to one of its atoms is too low, by up to about half where that atom is much the lighter. Reactants and products are each at their lowest found, and apart, from runs that aren't among those timed here. Atoms count as bonded within 1.22 times the sum of their covalent radii plus 0.1 Å, and hollows of different stacking aren't told apart.", "search": "The learned potential PET-MAD began 18 scans and 40 guesses with the bonds half made, and refined the lowest, which it also tried at 24 other places. Another learned potential climbed from 32 copies of the lowest tops. DFT tried 3 of the lowest paths, and a lower one may exist. Moves between sites and conformers are taken to be faster than the step. One calculator jumped between all these structures, which is the likely cause of any warning on its trajectory's energy.", "known_errors": ["Against 15 barriers of small molecules on Ru, Rh, Ir and NiAl, derived from measurements (three are those of functionals that match molecular beams, one of them RPBE), the mean absolute error was 0.41 eV (46% of the mean size) in rev-vdW-DF2, 0.50 (55%) in r²SCAN+rVV10, 0.35 (39%) in optB88-vdW and 0.16 (18%) in RPBE. On average rev-vdW-DF2 put the 7 from the gas 0.56 eV (77%) too low, the 5 splittings on the surface 0.29 eV (31%) too low and the 3 recombinations 0.28 eV (22%) too high. In rev-vdW-DF2, 29 differences between them of over 0.2 eV (0.87 on average) were 58% off, and 86% had the right sign. So rev-vdW-DF2 missed our pass mark (0.2 eV and 25%, with differences under 50% off and 85% right in sign). RPBE met it. Trends between faces are barely tested. No measured case had a halogen, a precursor or a large ligand, or was on Mo or a silicide.", "A random 162 steps were searched again on PET-MAD alone, about three times as hard and from another seed. In rev-vdW-DF2 its top was over 0.1 eV lower (about 14% of a typical barrier) in 24, and that much higher in 11. Only 10 of the lower ones were converged saddles that lead to the products, and those were at most 0.5 eV lower.", "As a test of the program alone, VASP made r²SCAN+rVV10 single points on the same structures for 1099 steps of smaller fragments without spin. Its barriers differed from our DFT code's by a mean 0.004 eV (0.6% of their mean size), and by at most 0.03."], "outcome": "The top is a saddle that was converged on DFT's forces, with a negative curvature along its mode. DFT relaxations from its two sides gave the structures before and after it. Those could stop at 0.05 eV/Å, so either may be a shelf and no true minimum.", "top_above_the_reactants_eV": {"rev-vdW-DF2": 1.05, "r²SCAN+rVV10": 1.07, "optB88-vdW": 1.07, "RPBE": 1.01, "range": "0.06 eV, 6% of their mean size (0.02 eV without RPBE)"}, "reaction_energy_eV": {"rev-vdW-DF2": 0.09, "r²SCAN+rVV10": -0.03, "optB88-vdW": 0.07, "RPBE": 0.02, "range": "0.12 eV, of values near zero (0.12 eV without RPBE)", "signs": "too near zero to tell"}, "rates": {"about": "By transition-state theory, at kT/h over the highest in free energy of the top and the two sides, with no tunnelling, diffusion or count of equivalent paths. Where two fragments meet, a constant is per site, and is to be multiplied by both coverages. The adsorbate's atoms vibrate harmonically on a rigid slab, with imaginary modes and those under 50 cm⁻¹ raised to that, which understates the entropy of what is loosely bound.", "°C": [200, 300, 400], "forward": {"rev-vdW-DF2_zero_point_change_to_the_top_eV": -0.19, "rev-vdW-DF2_prefactor_over_the_top_at_300_°C_per_s": "1.2e+13", "log10_rate_constant_per_s": {"rev-vdW-DF2": [3.8, 5.5, 6.7], "r²SCAN+rVV10": [3.6, 5.3, 6.6], "optB88-vdW": [3.5, 5.3, 6.5], "RPBE": [4.2, 5.8, 7.0], "range": [0.7, 0.5, 0.5], "range_without_RPBE": [0.3, 0.2, 0.2]}}, "backward": {"rev-vdW-DF2_zero_point_change_to_the_top_eV": -0.07, "rev-vdW-DF2_prefactor_over_the_top_at_300_°C_per_s": "4.9e+12", "log10_rate_constant_per_s": {"rev-vdW-DF2": [3.2, 4.9, 6.1], "r²SCAN+rVV10": [1.7, 3.7, 5.0], "optB88-vdW": [2.7, 4.4, 5.7], "RPBE": [2.8, 4.6, 5.8], "range": [1.5, 1.2, 1.1], "range_without_RPBE": [1.5, 1.2, 1.1]}}}, "in_rev-vdW-DF2": {"apart": {"CH2N*": "C to 1 Si; N to 1 Ni and 1 Si", "HCN*": "C to 1 Si; N to 1 Si", "H*": "H to 1 Si"}, "along_the_path": {"before": {"eV_against_the_top_on_the_structures_mesh": -0.2, "parting_C1–H3_Å": 1.15, "bonded": "C to 1 Si; N to 1 Si"}, "top": {"eV_against_the_top_on_the_structures_mesh": 0.0, "parting_C1–H3_Å": 1.54, "bonded": "C to 1 Si; H to 1 Ni; N to 1 Si"}, "after": {"eV_against_the_top_on_the_structures_mesh": -0.21, "parting_C1–H3_Å": 2.28, "bonded": "C to 1 Si; H to 1 Ni; N to 1 Si"}}, "at_the_top": {"bonds_to_the_slab_Å": {"C1–Si(s)": [1.95], "H3–Ni(s)": [1.61], "N4–Si(s)": [1.7]}, "own_bonds_Å": {"C1–H2": 1.1, "C1–N4": 1.31}, "bader_charge_e": -1.51, "bader_charges_e": {"C1": 0.05, "H2": 0.07, "H3": -0.1, "N4": -1.53}, "work_function_eV": {"clean": 5.01, "with_it": 5.03}, "d_band_centre_of_the_bonded_atoms_when_clean_eV": -1.77, "largest_move_of_a_slab_atom_Å": 0.2, "wavenumbers_cm-1": "526i 170 312 380 497 575 687 810 1156 1206 1461 2953", "structure_Å": "C1 0.00 0.00 1.70; H2 0.30 -0.35 2.70; H3 1.34 0.66 1.31; N4 -0.96 0.88 1.56; Si(s) 0.64 -0.92 0.10; Ni(s) 2.21 0.73 -0.05; Si(s) -1.57 1.53 0.11"}}, "run_times": ["a search for a fragment's poses with the learned potential PET-MAD (84 atoms): 181 s on 16 vCPUs (AMD EPYC).", "a search for a step's saddles with the learned potential PET-MAD (84 atoms): 662 s on 16 vCPUs (AMD EPYC).", "rev-vdW-DF2 search for a saddle and its ends in our DFT code, with the learned potential PET-MAD choosing the steps (84 atoms): 776 s on 16 vCPUs (AMD EPYC).", "rev-vdW-DF2 relaxation of a slab in our DFT code (80 atoms): 40 s on 16 vCPUs (Intel Xeon).", "rev-vdW-DF2 single point on a slab in our DFT code, with a search for lower electronic states, 3 runs (80 to 84 atoms): 25 to 308 s each on 16 vCPUs (AMD EPYC, Intel Xeon).", "r²SCAN+rVV10 single point on a slab in our DFT code, with a search for lower electronic states, 2 runs (80 to 84 atoms): 129 to 243 s each on 16 vCPUs (AMD EPYC, Intel Xeon).", "optB88-vdW single point on a slab in our DFT code, with a search for lower electronic states, 2 runs (80 to 84 atoms): 48 to 77 s each on 16 vCPUs (Intel Xeon).", "RPBE single point on a slab in our DFT code, with a search for lower electronic states, 2 runs (80 to 84 atoms): 28 to 75 s each on 16 vCPUs (AMD EPYC).", "searches for saddles and their ends with a learned potential, and not DFT (84 atoms): 18 s on one shared H100.", "rev-vdW-DF2 force constants of an adsorbate by finite differences in our DFT code (84 atoms): 463 s on 16 vCPUs (Intel Xeon)."]}